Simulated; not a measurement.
{"formula": "Cs2RbAs2", "space_group": "C2/c", "property": "relaxed structure and formation energy", "method": {"name": "r²SCAN+rVV10", "program": "dft", "known_error": "On compounds with a large volume per atom in our tests, it missed measured formation enthalpies by 0.06 eV per atom and volumes by 1.7% on average. Its competing phases and elements may have used any of our builds. Put on one zero, their energies agreed within 0.13 meV per atom in nine of ten, but about one magnetic run in fifty ended in another state."}, "notes": ["A learned potential took the relaxation's first steps, and DFT finished it. No distortion of lower symmetry was looked for, except any that an order of spins or orbitals brings, so the crystal may be unstable against one.", "The hull is built from a list of measured and predicted phases of these elements, in the same method. Most of those were relaxed by a learned potential and then loosely by DFT, which in a few left the potential's cell as it was.", "The formation energy is relative to bcc Cs, bcc Rb and grey As.", "Our list of phases has no other structure of this formula, so none was compared."], "caution": "Some of these results are doubtful; see the notes after them.", "structure": {"cell": {"a": 12.215, "b": 6.609, "c": 10.238, "beta": 105.84}, "sites": [["Cs", "8f", 0.1545, 0.1879, 0.1451], ["Rb", "4e", 0, 0.6677, 0.25], ["As", "8f", 0.157, 0.3126, 0.493]], "relaxed_in": "r²SCAN+rVV10", "before_relaxation": {"source": "a calculated one from the Alexandria database", "space_group": "C2/c", "cell": {"a": 12.569, "b": 7.271, "c": 9.928, "beta": 102.56}, "sites": [["Cs", "8f", 0.1507, 0.1487, 0.144], ["Rb", "4e", 0, 0.5969, 0.25], ["As", "8f", 0.1663, 0.3277, 0.5076]]}}, "values": {"formation_energy_eV_per_atom": -0.522, "energy_above_hull_meV_per_atom": 52, "cohesive_energy_eV_per_atom": 2.22, "band_gap_eV": 0.0, "states_at_fermi_level_per_eV_per_atom": 0.19, "unenhanced_sommerfeld_coefficient_mJ_per_K2_per_mol_of_atoms": 0.45, "density_g_per_cm3": 4.19, "volume_Å3_per_atom": 39.76, "magnetic_order": "ferromagnetic", "kind_of_order_is_decided_in_this_method": false, "net_moment_μB_per_formula_unit": 1.0, "dimensions_of_bonding": 3, "is_polar": false, "nearest_neighbours_Å": {"As–As": 2.39, "Rb–As": 3.57, "Cs–As": 3.65}, "neighbours": {"Cs": "6 As at 3.65 to 3.90 Å", "Rb": "4 As (2 at 3.57 and 2 at 3.66 Å) [RbAs₄, with angles of 79, 98, 104 and 176°]", "As": "1 As at 2.39 Å, 2 Rb at 3.57 and 3.66 Å and 6 Cs at 3.65 to 3.90 Å"}, "shortest_distances_of_other_pairs_Å": {"Cs–Rb": 3.98}, "lowest_mixture_of_other_formulas": [{"formula": "Cs5As4", "space_group": "C2/m", "share_of_atoms": 0.386, "formation_energy_eV_per_atom": -0.624, "structure_is_by_analogy": true}, {"formula": "Cs3Rb2As4", "space_group": "Cm", "share_of_atoms": 0.386, "formation_energy_eV_per_atom": -0.604, "structure_is_by_analogy": true}, {"formula": "CsRb2As", "space_group": "Fm-3m", "share_of_atoms": 0.229, "formation_energy_eV_per_atom": -0.444, "structure_is_from": "our own calculations"}], "energy_above_that_mixture_meV_per_atom": 52}, "notes_on_the_results": {"notes": ["The states at the Fermi level are averaged over about 0.1 eV. Its bands overlap so little that this average may be what gives it most of them, so they and the Sommerfeld coefficient are only rough.", "The crystal's relaxation moved far from the starting structure.", "The magnetic order is undecided, since the lowest states are too close to rank with confidence. DFT often gives a metal weak moments that the real one lacks, so this one's may not be real.", "Any gap is under 0.05 eV, as the valence and conduction bands touch or nearly do. They are at most 0.04 eV apart.", "Its bands, in r²SCAN+rVV10, touch or overlap only slightly, and that functional can close a real gap."]}, "run_times": {"relaxation_and_ground_state": ["The learned potential PET-MAD, first guess at the structure, which DFT may not use (10 atoms): 17 s on 4 vCPUs (AMD EPYC).", "r²SCAN+rVV10 single point (10 atoms, 24 k-points, spin-polarised): 25 s on 4 vCPUs (Intel Xeon).", "r²SCAN+rVV10 single point, 20 runs (light settings): from 8 s (10 atoms, 120 k-points) to 88 s (40 atoms, 48 k-points, spin-polarised) on 16 vCPUs (Intel Xeon), summing to 8.5 min.", "r²SCAN+rVV10 relaxation, 4 runs (spin-polarised): from 17 s (10 atoms, 108 k-points, 2 steps) to 72 s (10 atoms, 90 k-points, 9 steps) on 16 vCPUs (Intel Xeon), summing to 2.9 min.", "r²SCAN+rVV10 single point with band energies, 4 runs (10 atoms, 240 k-points, spin-polarised): from 28 s (bands at 30 k-points) to 2.0 min (bands at 181 k-points) on 16 vCPUs (Intel Xeon), summing to 3.9 min.", "Together these used 4.1 vCPU-hours."]}}